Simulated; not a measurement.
{"formula": "LiCe5S8", "space_group": "I-4", "property": "a calculation that gave no result", "of": {"calculation": "an absorption spectrum", "settings": {"gap": "HSE06", "wavelength": 589, "thickness": 500}}, "method": {"name": "an absorption spectrum, for the crystal as relaxed in r²SCAN", "program": "dft"}, "notes": ["The remaining notes are on the crystal's structure and ground state.", "r²SCAN leaves the 4f electron of trivalent Ce at the Fermi level, which can make an insulator a metal. A partly filled 4f shell has several states in r²SCAN, and a calculation can end in one that is up to 0.1 eV per atom above the lowest.", "Beside the open 4f shell of trivalent Ce, Eu or Yb, the gap in r²SCAN usually opens at the 4f levels, and was 4 to 8 times too narrow in our tests on five oxides.", "r²SCAN can choose the wrong magnetic order, or give one to a crystal that really has none."], "caution": "The crystal's structure or ground state is in some doubt; see the notes after the results.", "structure": {"cell": {"a": 8.596, "c": 8.683}, "sites": [["Li", "2a", 0, 0, 0], ["Ce", "2c", 0, 0.5, 0.25], ["Ce", "8g", 0.1301, 0.2521, 0.6302], ["S", "8g", 0.0691, 0.3182, 0.9517], ["S", "8g", 0.075, 0.1819, 0.314]], "relaxed_in": "r²SCAN", "starting_structure": "a calculated one, made by putting other elements into a structure from the Materials Project or the Crystallography Open Database and relaxing it with the learned potential PET-OMat"}, "ground_state": {"method": "r²SCAN", "program": "dft", "energy_above_hull_meV_per_atom": 15, "magnetic_order": "ferromagnetic", "kind_of_order_is_decided_in_this_method": false}, "notes_on_the_results": {"notes": ["The electrons settled in another state when the spectrum was calculated.", "The remaining notes are on the crystal's structure and ground state.", "The magnetic order is undecided, since the lowest states are too close to rank with confidence.", "The magnetic order is in doubt, since the runs that ranked the orders may have filled the orbitals differently."]}, "run_times": {"this_calculation": ["r²SCAN single point with independent-particle optics (14 atoms, 108 k-points, 1 k-point for the optics, 81 empty bands, spin-polarised): 6.6 min on 16 vCPUs (Intel Xeon)."]}}